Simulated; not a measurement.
{"formula": "AgHfSi2O7", "space_group": "C2", "property": "lattice thermal conductivity", "of": {"temperature_K": 300}, "method": {"name": "the phonons' Boltzmann equation with three-phonon, four-phonon and isotope scattering but none by spins, and wave-like tunnelling between branches, on forces from r²SCAN", "program": "The DFT code, phono3py 4.13 and FourPhonon 1.3, with our own scripts for the force constants", "known_error": "In our test of r²SCAN near 300 K on 7 crystals with such strongly damped phonons, it was typically a factor of 1.4 from the measured value, and mostly too low. None of those was a metal or a magnet, or held hydrogen."}, "notes": ["The crystal is taken as perfectly ordered, and any mixing of its elements on one kind of site, as in a solid solution, would usually lower the conductivity, and greatly if their masses differ widely.", "The conductivity is a mean over directions, for the perfect lattice as it is at 0 K, whether or not that survives to this temperature.", "The force constants were fitted to the forces in 70 randomly displaced supercells, with Born charges found by perturbation theory with PBEsol+U, on the crystal as relaxed in that, with a U of 5 eV on Ag.", "The forces are those of the antiferromagnetic state that was calculated, at 0 K. Heat that the spins carry is left out, and so is their scattering of phonons. That scattering would lower the lattice's part, above all where the spins are disordered. In our test at 300 K, MnF₂, MnO and MnTe, and NiO and Fe₂O₃ with a U, came out at 0.7 to 1.4 times their measured conductivities, but Cr₂O₃ at 3.4 times.", "The strongest bonds set the cubic forces' share, which says little of a loosely held atom.", "The carriers' medians are weighted by the heat that each mode carries, and that of the free path needn't be the product of the other two. These medians follow whichever modes still carry the heat, so more scattering can raise them.", "Branches are counted from the lowest at each wavevector.", "The phonons' mesh has 770 wavevectors, and a listed mode's share of the heat is that of all its equivalent wavevectors together. The modes nearest Γ also stand for the longer waves that the mesh misses, so their shares, and those of the lowest frequencies, depend on the mesh. The four-phonon rates are sampled at random, so the lifetime and share of a mode that is scattered mostly that way can be far off.", "Tunnelling between branches is in the conductivity, and is left out of the shares of the heat and of the medians.", "The heat capacity and the diffusivity too are the vibrations' alone.", "Wavevectors q are in the reciprocal axes of the conventional cell. After ≡ comes the shortest equivalent one.", "The values leave out spin–orbit coupling.", "The remaining notes are on the crystal's structure and ground state.", "r²SCAN can choose the wrong magnetic order, or give one to a crystal that really has none."], "caution": "Some of these results are doubtful; see the notes after them.", "structure": {"cell": {"a": 6.818, "b": 8.541, "c": 4.752, "beta": 103.63}, "sites": [["Ag", "2a", 0, 0, 0], ["Hf", "2a", 0, 0.617, 0], ["Si", "4c", 0.204, 0.2898, 0.414], ["O", "2b", 0, 0.229, 0.5], ["O", "4c", 0.1215, 0.8006, 0.2857], ["O", "4c", 0.1699, 0.4562, 0.2519], ["O", "4c", 0.2444, 0.6532, 0.8011]], "relaxed_in": "r²SCAN", "starting_structure": "a calculated one from the Open Quantum Materials Database"}, "values": {"conductivity_W_per_m_K": 2.2, "conductivity_by_axis_W_per_m_K": {"a": 2.2, "b": 2.0, "c": 2.4}, "principal_conductivities_W_per_m_K": [2.0, 2.1, 2.6], "isotopically_pure_conductivity_W_per_m_K": 2.2, "conductivity_in_100_nm_grains_W_per_m_K": 1.9, "conductivity_by_axis_within_one_100_nm_grain_W_per_m_K": {"a": 1.9, "b": 1.7, "c": 2.1}, "frequency_below_which_heat_is_carried_in_100_nm_grains_cm-1": {"50%": 85, "90%": 306}, "percent_of_heat_by_the_lowest_three_branches_in_100_nm_grains": 52, "lattice_thermal_diffusivity_mm2_per_s": 0.96, "isochoric_heat_capacity_MJ_per_m3_K": 2.34, "heat_carriers": {"median_free_path_nm": 7.7, "median_speed_km_per_s": 2.9, "median_lifetime_ps": 2.4, "percent_of_heat_capacity_that_carries_half_the_heat": 1.5}, "frequency_below_which_heat_is_carried_cm-1": {"50%": 76, "90%": 258}, "percent_of_heat_by_frequency_cm-1": {"0 to 50": 27, "50 to 100": 42, "100 to 150": 14, "150 to 200": 4, "200 to 250": 3, "250 to 300": 2, "300 to 350": 2, "350 to 400": 1, "400 to 450": 2, "over 450": 4}, "percent_of_heat_by_branch": {"1": 12, "2": 27, "3": 17, "4": 20, "5": 4, "6": 3, "7 to 33": 18}, "modes_that_carry_the_most_heat": [{"branch": 1, "at": "q = (1/7, 0, 0)", "equivalent_wavevectors": 2, "frequency_cm-1": 25, "speed_km_per_s": 3.7, "lifetime_ps": 44, "percent_of_heat": 4.5}, {"branch": 4, "at": "q = (0, 1/5, 0)", "equivalent_wavevectors": 2, "frequency_cm-1": 51, "speed_km_per_s": 6.3, "lifetime_ps": 9.6, "percent_of_heat": 3.5}, {"branch": 2, "at": "q = (0, 1/5, 1/11)", "equivalent_wavevectors": 4, "frequency_cm-1": 30, "speed_km_per_s": 3.1, "lifetime_ps": 23, "percent_of_heat": 3.0}, {"branch": 1, "at": "q = (1/7, 0, −1/11)", "equivalent_wavevectors": 2, "frequency_cm-1": 23, "speed_km_per_s": 2.8, "lifetime_ps": 50, "percent_of_heat": 2.8}, {"branch": 4, "at": "q = (0, 1/5, 1/11)", "equivalent_wavevectors": 4, "frequency_cm-1": 72, "speed_km_per_s": 6.3, "lifetime_ps": 3.7, "percent_of_heat": 2.0}, {"branch": 2, "at": "q = (1/7, 0, −1/11)", "equivalent_wavevectors": 2, "frequency_cm-1": 26, "speed_km_per_s": 3.2, "lifetime_ps": 28, "percent_of_heat": 2.0}, {"branch": 4, "at": "q = (1/7, 1/5, 0)", "equivalent_wavevectors": 4, "frequency_cm-1": 70, "speed_km_per_s": 6.2, "lifetime_ps": 3.5, "percent_of_heat": 1.8}, {"branch": 2, "at": "q = (0, 0, 1/11)", "equivalent_wavevectors": 2, "frequency_cm-1": 26, "speed_km_per_s": 4.1, "lifetime_ps": 16, "percent_of_heat": 1.8}], "heat_capacity_weighted_anharmonic_linewidth_percent_of_frequency": 4.5, "cubic_forces_at_classical_thermal_displacements_percent_of_harmonic": 14, "four_phonon_percent_of_heat_carrying_phonons_scattering": 18, "tunnelling_percent_of_conductivity": 14}, "ground_state": {"method": "r²SCAN", "program": "dft", "energy_above_hull_meV_per_atom": 63, "magnetic_order": "antiferromagnetic"}, "notes_on_the_results": {"notes": ["The direction of the lowest principal value lies along b.", "The conductivity would be 27% higher without four-phonon scattering, and 3% lower in the relaxation-time approximation.", "Our own correction for the longest sound waves, which phono3py's mesh samples poorly, gives 11% of the conductivity.", "The grains' walls are taken to scatter every phonon. The conductivity in grains includes 0.32 W/(m K) of tunnelling, which was calculated again with the walls' scattering added to the modes' widths. The values by axis within one grain include tunnelling.", "Tunnelling isn't calculated again for the mean values without four-phonon scattering and with one isotope of each element, but is held at 0.31 W/(m K).", "By the fitted force constants, the lowest optical mode at Γ is 23 cm⁻¹, with 73% of its kinetic energy on Ag and 13% on O; and the lowest mode of the waves that double the cell, at the zone-boundary point q = (1, 0, 0) ≡ (0, 1, 0), is 18 cm⁻¹, with 90% of its kinetic energy on Ag. Under 40 cm⁻¹ the fit can be off by tens of cm⁻¹, and can hide a weak instability. A mode can be low because its atoms are heavy, so these shares needn't show which atom is held most loosely.", "At 300 K its phonons are strongly damped. Heat then also shifts their frequencies, which is left out, and can change the value by a third or more.", "In its harmonic spectrum, by frozen waves, a mode at Γ or on the zone's boundary is too soft, beside the calculation's noise, to be sure of its frequency or that it's real.", "The remaining notes are on the crystal's structure and ground state.", "Without a U, the gap in r²SCAN of a compound with moments on an open d shell can be several times too narrow."]}, "run_times": {"this_property": ["Drawing of randomly displaced supercells: 3 s on 4 vCPUs (AMD EPYC).", "r²SCAN single point, 74 runs (spin-polarised): from 16 s (66 atoms, 2×2×2 k-mesh) to 83 s (110 atoms, 12 k-points) on 16 vCPUs (AMD EPYC), summing to 51 min.", "PBEsol+U single point, 4 runs (22 atoms, spin-polarised): from 10 s (20 k-points, light settings) to 16 s (36 k-points) on 4 vCPUs (AMD EPYC), summing to 52 s.", "PBEsol+U single point, 2 runs (22 atoms, spin-polarised): 18 s (160 k-points) and 21 s (144 k-points) on 16 vCPUs (AMD EPYC).", "PBEsol+U search for the lowest filling of the orbitals, 2 runs (22 atoms, 12 k-points, spin-polarised, light settings): 7 to 9 s each on 4 vCPUs (AMD EPYC).", "PBEsol+U relaxation (22 atoms, 72 k-points, spin-polarised, 6 steps): 22 s on 16 vCPUs (AMD EPYC).", "PBEsol+U single point with band energies, 3 runs (22 atoms, 144 k-points, spin-polarised): from 30 s (bands at 65 k-points) to 60 s (bands at 172 k-points) on 16 vCPUs (AMD EPYC), summing to 2.0 min.", "PBEsol+U DFPT permittivity and Born charges with their ground state (22 atoms, 90 k-points, further k-points of its own for the field's response, spin-polarised): 92 s on 16 vCPUs (AMD EPYC).", "phono3py and FourPhonon, phonon Boltzmann transport with three-phonon scattering and randomly sampled four-phonon processes, after a fit of force constants to given forces (11 atoms, 770 three-phonon q-points): 6.6 min on 16 vCPUs (AMD EPYC).", "Together these used 17 vCPU-hours."]}}